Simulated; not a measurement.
{"material": "Os(0001) on Mo₂B(101) (CuAl₂ structure)", "family": "metal films on borides", "design": {"metal": "Os(0001)", "substrate": "Mo2B(101)"}, "interface": "Os(0001) on Mo₂B(101) (CuAl₂ structure)", "metal_structure": "hcp", "model": "A clean film on a clean face, at 0 K. It is strained to a common cell with at least six of its atoms to a layer, and never to a smaller one or a multiple of that, even where the two lattices match, so it usually meets the face at many different sites. The work of adhesion is the work to part them, or twice the metal's surface energy if that is less. The contact angle follows from it by the Young–Dupré equation.", "method": "r²SCAN+rVV10 with PAW at 450 eV, in the DFT code. The learned potential PET-MAD searched for the face's reconstruction and the film's placing, and DFT relaxed the lowest that it found, with the ceramic's lower half held and the film's outer layers rigid. There is no dipole correction. Each material's crystal and surface energy, and an insulator's band edges, were calculated once beforehand, and aren't among this design's timed runs.", "check_against_measurements": {"summary": "The work of adhesion was compared with published wetting, mostly read at second hand (Samsonov 1973, Passerone 2006 and 2007, and others). Nearly all is of liquid drops, whose works were divided by 0.78, the median ratio of the liquids' measured tensions to the calculated surface energies. On 18 pairs, changes were 1.21 J/m² off, against 1.36 for predicting none. All 18 were calculated to wet fully, though 13 were measured at over 90°, perhaps on oxidised faces. Each value is then twice the metal's surface energy, whatever the substrate. With one disputed pair, Cu on TiB₂, the method is no better than predicting no change. The height is unchecked. Those pairs are all on TiB₂, ZrB₂ and HfB₂, so the other borides are unchecked, as are films of Sb, Bi and compounds.", "properties": {"work of adhesion": {"bar": "missed, with an error in a change of 1.21 J/m² where at most 0.45 was allowed, and 55% of signs right where 80% were needed", "least_change_taken_as_resolved": "1.3 J/m²"}}}, "work_of_adhesion_J_per_m2": 5.41, "work_to_part_J_per_m2": 5.41, "work_to_part_before_sides_relax_J_per_m2": 6.3, "work_to_part_by_PET_MAD_J_per_m2": 4.55, "given_back_as_sides_relax_J_per_m2": {"film": 0.52, "ceramic": 0.38}, "contact_angle_degrees": 61, "metal_surface_energy_J_per_m2": 3.64, "ceramic_surface_energy_mean_of_both_faces_J_per_m2": 3.54, "first_layer_above_highest_ceramic_atom_angstrom": 1.85, "first_layer_to_nearest_ceramic_atom": {"Os–Mo": {"least_angstrom": 2.4, "mean_angstrom": 2.62, "film_atoms": 12, "film_atoms_near_the_least": 10, "near_means_within_angstrom": 0.35}, "Os–B": {"least_angstrom": 2.2, "mean_angstrom": 2.64, "film_atoms": 12, "film_atoms_near_the_least": 6, "near_means_within_angstrom": 0.35}}, "in_the_top_angstrom_of_a_cell_of_the_bare_face": "2 Mo and 1 B", "area_angstrom2": 80.6, "film_principal_strains": [0.0268, 0.0127], "angle_as_laid_between_film_shortest_in_plane_bond_and_face_shortest_repeat_degrees": 7.5, "k_mesh": [5, 2, 1], "crystals": ["Mo₂B is indexed in I4/mcm, with a = 5.530 Å, c = 4.740 Å, as DFT relaxed it. It started from the Crystallography Open Database's entry 1511240, which PET-MAD relaxed first."], "structure_relaxed_by_PET_MAD": {"cell_angstrom": [[3.344, 4.404, 0.0], [-11.602, 8.809, 0.0], [0.0, 0.0, 28.798]], "elements": ["Mo", "Mo", "Mo", "Mo", "B", "B", "B", "B", "Mo", "Mo", "Mo", "Mo", "Mo", "Mo", "Mo", "Mo", "B", "B", "B", "B", "Mo", "Mo", "Mo", "Mo", "Mo", "Mo", "Mo", "Mo", "B", "B", "B", "B", "Mo", "Mo", "Mo", "Mo", "Mo", "Mo", "Mo", "Mo", "B", "B", "B", "B", "Mo", "Mo", "Mo", "Mo", "Mo", "Mo", "Mo", "Mo", "B", "B", "B", "B", "Mo", "Mo", "Mo", "Mo", "Mo", "Mo", "Mo", "Mo", "B", "B", "B", "B", "Mo", "Mo", "Mo", "Mo", "Os", "Os", "Os", "Os", "Os", "Os", "Os", "Os", "Os", "Os", "Os", "Os", "Os", "Os", "Os", "Os", "Os", "Os", "Os", "Os", "Os", "Os", "Os", "Os", "Os", "Os", "Os", "Os", "Os", "Os", "Os", "Os", "Os", "Os", "Os", "Os", "Os", "Os", "Os", "Os", "Os", "Os", "Os", "Os", "Os", "Os", "Os", "Os"], "positions_angstrom": [[-5.477, 8.922, 5.5], [-10.05, 8.922, 5.5], [0.323, 4.518, 5.5], [-4.249, 4.518, 5.5], [-4.465, 6.844, 5.777], [-5.694, 11.248, 5.777], [1.335, 2.44, 5.777], [0.107, 6.844, 5.777], [-2.078, 6.218, 5.97], [-6.651, 6.218, 5.97], [-7.879, 10.623, 5.97], [-0.85, 1.814, 5.97], [-3.223, 8.277, 7.101], [-7.796, 8.277, 7.101], [2.578, 3.872, 7.101], [-1.995, 3.872, 7.101], [-5.458, 7.604, 7.365], [-6.686, 12.009, 7.365], [0.343, 3.2, 7.365], [-0.885, 7.604, 7.365], [-4.375, 5.589, 7.744], [-5.604, 9.994, 7.744], [-10.176, 9.994, 7.744], [0.197, 5.589, 7.744], [-2.097, 6.254, 8.937], [-6.67, 6.254, 8.937], [-7.898, 10.659, 8.937], [-0.869, 1.85, 8.937], [-6.756, 8.601, 9.232], [-11.328, 8.601, 9.232], [-0.955, 4.197, 9.232], [-5.528, 4.197, 9.232], [-4.47, 8.042, 9.521], [-9.042, 8.042, 9.521], [1.331, 3.638, 9.521], [-3.241, 3.638, 9.521], [-4.463, 5.701, 10.736], [-5.743, 10.103, 10.745], [-10.32, 10.08, 10.764], [0.078, 5.693, 10.736], [-2.197, 5.142, 11.059], [-6.783, 5.185, 11.057], [-8.062, 9.577, 11.161], [-1.034, 0.756, 11.166], [-2.241, 7.514, 11.325], [-6.825, 7.53, 11.314], [-8.068, 11.917, 11.345], [-1.024, 3.098, 11.339], [-4.556, 8.13, 12.473], [-9.134, 8.03, 12.574], [1.206, 3.613, 12.582], [-3.327, 3.707, 12.581], [-3.383, 6.145, 12.825], [-7.882, 6.038, 12.729], [-9.113, 10.374, 12.721], [-2.095, 1.582, 12.694], [-5.644, 5.491, 13.097], [-6.884, 9.9, 13.224], [0.121, 1.027, 13.236], [-1.092, 5.53, 13.14], [-2.376, 7.652, 14.478], [-6.846, 7.517, 14.386], [-8.269, 11.856, 14.492], [-1.223, 3.074, 14.422], [-4.589, 6.975, 14.436], [-9.277, 6.942, 14.892], [1.056, 2.571, 14.886], [-3.521, 2.641, 14.767], [-3.259, 5.089, 14.833], [-4.664, 9.365, 14.826], [-9.309, 9.231, 14.794], [0.979, 4.959, 14.784], [-9.915, 12.42, 16.873], [-8.261, 14.672, 16.447], [-11.029, 15.197, 16.855], [-13.756, 15.406, 16.911], [-9.308, 17.348, 16.831], [-12.272, 17.528, 16.989], [-14.8, 17.983, 16.904], [-17.86, 18.304, 16.834], [-13.164, 20.207, 16.597], [-16.096, 20.48, 16.775], [-18.74, 20.906, 16.857], [-17.08, 23.276, 17.018], [-8.44, 13.122, 18.97], [-6.847, 15.305, 19.026], [-9.506, 15.689, 18.943], [-12.316, 15.983, 19.064], [-11.191, 13.492, 18.984], [-10.662, 18.211, 19.013], [-13.416, 18.662, 19.021], [-16.223, 18.944, 18.961], [-15.103, 16.388, 18.952], [-14.531, 21.136, 18.926], [-17.272, 21.545, 19.01], [-18.918, 19.369, 19.051], [-9.936, 12.489, 21.142], [-8.263, 14.691, 21.142], [-11.033, 15.058, 21.142], [-13.803, 15.425, 21.142], [-9.361, 17.26, 21.142], [-12.131, 17.627, 21.142], [-14.9, 17.994, 21.142], [-17.67, 18.361, 21.142], [-13.228, 20.196, 21.142], [-15.998, 20.564, 21.142], [-18.768, 20.93, 21.142], [-17.095, 23.133, 21.142], [-8.455, 13.1, 23.298], [-6.783, 15.303, 23.298], [-9.552, 15.67, 23.298], [-12.322, 16.037, 23.298], [-11.224, 13.468, 23.298], [-10.65, 18.239, 23.298], [-13.42, 18.606, 23.298], [-16.189, 18.973, 23.298], [-15.092, 16.404, 23.298], [-14.517, 21.175, 23.298], [-17.287, 21.542, 23.298], [-18.959, 19.34, 23.298]]}, "structure_relaxed_by_DFT": {"cell_angstrom": [[3.344, 4.404, 0.0], [-11.602, 8.809, 0.0], [0.0, 0.0, 28.798]], "elements": ["Mo", "Mo", "Mo", "Mo", "B", "B", "B", "B", "Mo", "Mo", "Mo", "Mo", "Mo", "Mo", "Mo", "Mo", "B", "B", "B", "B", "Mo", "Mo", "Mo", "Mo", "Mo", "Mo", "Mo", "Mo", "B", "B", "B", "B", "Mo", "Mo", "Mo", "Mo", "Mo", "Mo", "Mo", "Mo", "B", "B", "B", "B", "Mo", "Mo", "Mo", "Mo", "Mo", "Mo", "Mo", "Mo", "B", "B", "B", "B", "Mo", "Mo", "Mo", "Mo", "Mo", "Mo", "Mo", "Mo", "B", "B", "B", "B", "Mo", "Mo", "Mo", "Mo", "Os", "Os", "Os", "Os", "Os", "Os", "Os", "Os", "Os", "Os", "Os", "Os", "Os", "Os", "Os", "Os", "Os", "Os", "Os", "Os", "Os", "Os", "Os", "Os", "Os", "Os", "Os", "Os", "Os", "Os", "Os", "Os", "Os", "Os", "Os", "Os", "Os", "Os", "Os", "Os", "Os", "Os", "Os", "Os", "Os", "Os", "Os", "Os"], "positions_angstrom": [[-5.477, 8.922, 5.5], [-10.05, 8.922, 5.5], [0.323, 4.518, 5.5], [-4.249, 4.518, 5.5], [-4.465, 6.844, 5.777], [-5.694, 11.248, 5.777], [1.335, 2.44, 5.777], [0.107, 6.844, 5.777], [-2.078, 6.218, 5.97], [-6.651, 6.218, 5.97], [-7.879, 10.623, 5.97], [-0.85, 1.814, 5.97], [-3.223, 8.277, 7.101], [-7.796, 8.277, 7.101], [2.578, 3.872, 7.101], [-1.995, 3.872, 7.101], [-5.458, 7.604, 7.365], [-6.686, 12.009, 7.365], [0.343, 3.2, 7.365], [-0.885, 7.604, 7.365], [-4.375, 5.589, 7.744], [-5.604, 9.994, 7.744], [-10.176, 9.994, 7.744], [0.197, 5.589, 7.744], [-2.097, 6.254, 8.937], [-6.67, 6.254, 8.937], [-7.898, 10.659, 8.937], [-0.869, 1.85, 8.937], [-6.756, 8.601, 9.232], [-11.328, 8.601, 9.232], [-0.955, 4.197, 9.232], [-5.528, 4.197, 9.232], [-4.47, 8.042, 9.521], [-9.042, 8.042, 9.521], [1.331, 3.638, 9.521], [-3.241, 3.638, 9.521], [-4.448, 5.69, 10.732], [-5.74, 10.092, 10.755], [-10.314, 10.069, 10.764], [0.084, 5.683, 10.731], [-2.184, 5.135, 11.055], [-6.76, 5.168, 11.027], [-8.05, 9.565, 11.132], [-1.02, 0.749, 11.142], [-2.227, 7.507, 11.312], [-6.83, 7.511, 11.3], [-8.074, 11.9, 11.333], [-1.032, 3.091, 11.325], [-4.553, 8.128, 12.455], [-9.133, 8.028, 12.554], [1.207, 3.618, 12.565], [-3.328, 3.703, 12.578], [-3.357, 6.15, 12.793], [-7.882, 6.038, 12.732], [-9.136, 10.389, 12.735], [-2.097, 1.599, 12.698], [-5.627, 5.502, 13.075], [-6.903, 9.885, 13.197], [0.12, 1.023, 13.202], [-1.08, 5.534, 13.12], [-2.376, 7.684, 14.464], [-6.853, 7.523, 14.365], [-8.289, 11.86, 14.477], [-1.206, 3.065, 14.405], [-4.595, 6.98, 14.438], [-9.3, 6.889, 14.935], [1.059, 2.546, 14.858], [-3.522, 2.683, 14.821], [-3.212, 5.112, 14.81], [-4.648, 9.354, 14.801], [-9.318, 9.184, 14.762], [0.976, 4.914, 14.757], [-9.901, 12.392, 16.832], [-8.235, 14.664, 16.459], [-10.994, 15.157, 16.808], [-13.752, 15.363, 16.877], [-9.297, 17.303, 16.798], [-12.29, 17.473, 16.9], [-14.797, 17.924, 16.858], [-17.855, 18.257, 16.779], [-13.152, 20.146, 16.621], [-16.069, 20.448, 16.732], [-18.736, 20.863, 16.819], [-17.062, 23.268, 16.944], [-8.417, 13.086, 18.93], [-6.826, 15.264, 18.971], [-9.498, 15.65, 18.902], [-12.304, 15.96, 19.003], [-11.19, 13.448, 18.944], [-10.649, 18.177, 18.967], [-13.408, 18.618, 18.952], [-16.196, 18.912, 18.917], [-15.091, 16.345, 18.924], [-14.518, 21.113, 18.881], [-17.27, 21.517, 18.956], [-18.911, 19.325, 18.991], [-9.924, 12.453, 21.056], [-8.252, 14.656, 21.056], [-11.021, 15.023, 21.056], [-13.791, 15.39, 21.056], [-9.349, 17.225, 21.056], [-12.119, 17.592, 21.056], [-14.889, 17.959, 21.056], [-17.658, 18.326, 21.056], [-13.216, 20.161, 21.056], [-15.986, 20.528, 21.056], [-18.756, 20.895, 21.056], [-17.084, 23.097, 21.056], [-8.443, 13.065, 23.212], [-6.771, 15.267, 23.212], [-9.541, 15.634, 23.212], [-12.31, 16.001, 23.212], [-11.213, 13.432, 23.212], [-10.638, 18.204, 23.212], [-13.408, 18.571, 23.212], [-16.178, 18.938, 23.212], [-15.08, 16.369, 23.212], [-14.506, 21.14, 23.212], [-17.275, 21.507, 23.212], [-18.947, 19.305, 23.212]]}, "run_times": ["search of a film's placings with PET-MAD (120 atoms): 154 s on 16 vCPUs (AMD EPYC).", "r²SCAN+rVV10 relaxation of a slab, 5 runs (48 to 120 atoms): 81 to 999 s each on 16 vCPUs (Intel Xeon)."]}